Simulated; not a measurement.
{"formula": "Ca5SnS6", "space_group": "C2/m", "property": "infrared spectrum", "method": {"name": "r²SCAN, from the harmonic vibrations at Γ and the Born charges", "program": "dft", "known_error": "In our tests of r²SCAN on 200 measured infrared and Raman lines of 41 crystals, half of the frequencies were within 1.6% and nine in ten within 7%, soft ones worst, but no intensity was compared with a measurement."}, "notes": ["By symmetry, the optical modes are 7Ag + 8Bg, seen in Raman spectra alone; and 7Au + 11Bu, seen in infrared spectra alone.", "Only a few kinds of bond are examined in naming a mode's motion, so it may also stretch others.", "The lines are at their harmonic, transverse frequencies. Stability away from Γ wasn't calculated. Intensities are areas, averaged over directions and for a mole of the formula as it's written. A relative one has the largest as 100, and is null where symmetry forbids the line. Brackets give the direction of the field that is absorbed. Only the main shares of the kinetic energy are given.", "The values leave out spin–orbit coupling.", "The remaining notes are on the crystal's structure and ground state.", "The gap in r²SCAN is typically 20 to 30% too narrow, by our tests."], "caution": "Some of these results are doubtful; see the notes after them.", "values": {"infrared_active_lines": 18, "strongest_line_cm-1": 218, "its_intensity_km_per_mol": 980, "total_intensity_km_per_mol": 6171, "highest_polar_longitudinal_frequency_cm-1": 333, "lines": [{"frequency_cm-1": 80, "symmetry": "Bu (⊥ b)", "relative_intensity": 23, "raman_active": false, "kinetic_energy": "Sn 67%, Ca 19%"}, {"frequency_cm-1": 87, "symmetry": "Bu (⊥ b)", "relative_intensity": 20, "raman_active": false, "kinetic_energy": "Sn 69%, Ca 17%"}, {"frequency_cm-1": 88, "symmetry": "Au (∥ b)", "relative_intensity": 20, "raman_active": false, "kinetic_energy": "Sn 71%, Ca 17%"}, {"frequency_cm-1": 144, "symmetry": "Bu (⊥ b)", "relative_intensity": 9, "raman_active": false, "kinetic_energy": "Ca 48%, S 47%"}, {"frequency_cm-1": 151, "symmetry": "Bu (⊥ b)", "relative_intensity": 1, "raman_active": false, "kinetic_energy": "Ca 86%"}, {"frequency_cm-1": 151, "symmetry": "Au (∥ b)", "relative_intensity": 6, "raman_active": false, "kinetic_energy": "Ca 66%, S 33%"}, {"frequency_cm-1": 153, "symmetry": "Bg", "relative_intensity": null, "raman_active": true, "kinetic_energy": "Ca 82%, S 18%"}, {"frequency_cm-1": 155, "symmetry": "Bg", "relative_intensity": null, "raman_active": true, "kinetic_energy": "Ca 82%, S 18%"}, {"frequency_cm-1": 160, "symmetry": "Ag", "relative_intensity": null, "raman_active": true, "kinetic_energy": "Ca 74%, S 26%"}, {"frequency_cm-1": 160, "symmetry": "Bg", "relative_intensity": null, "raman_active": true, "kinetic_energy": "Ca 75%, S 25%"}, {"frequency_cm-1": 161, "symmetry": "Bu (⊥ b)", "relative_intensity": 26, "raman_active": false, "kinetic_energy": "S 81%, Ca 16%"}, {"frequency_cm-1": 186, "symmetry": "Au (∥ b)", "relative_intensity": 37, "raman_active": false, "kinetic_energy": "S 51%, Ca 48%"}, {"frequency_cm-1": 188, "symmetry": "Bu (⊥ b)", "relative_intensity": 22, "raman_active": false, "kinetic_energy": "Ca 49%, S 49%"}, {"frequency_cm-1": 194, "symmetry": "Ag", "relative_intensity": null, "raman_active": true, "kinetic_energy": "S 99%"}, {"frequency_cm-1": 194, "symmetry": "Bg", "relative_intensity": null, "raman_active": true, "kinetic_energy": "S 97%"}, {"frequency_cm-1": 197, "symmetry": "Au (∥ b)", "relative_intensity": 1, "raman_active": false, "kinetic_energy": "Ca 72%, S 24%"}, {"frequency_cm-1": 205, "symmetry": "Bg", "relative_intensity": null, "raman_active": true, "kinetic_energy": "Ca 56%, S 44%"}, {"frequency_cm-1": 211, "symmetry": "Ag", "relative_intensity": null, "raman_active": true, "kinetic_energy": "Ca 61%, S 39%"}, {"frequency_cm-1": 214, "symmetry": "Bu (⊥ b)", "relative_intensity": 55, "raman_active": false, "kinetic_energy": "S 54%, Ca 46%", "motion": "stretches Ca–S"}, {"frequency_cm-1": 214, "symmetry": "Bg", "relative_intensity": null, "raman_active": true, "kinetic_energy": "S 72%, Ca 28%"}, {"frequency_cm-1": 215, "symmetry": "Au (∥ b)", "relative_intensity": 99, "raman_active": false, "kinetic_energy": "S 73%, Ca 27%", "motion": "stretches Ca–S"}, {"frequency_cm-1": 218, "symmetry": "Bu (⊥ b)", "relative_intensity": 100, "raman_active": false, "kinetic_energy": "Ca 55%, S 44%", "motion": "stretches Ca–S"}, {"frequency_cm-1": 218, "symmetry": "Ag", "relative_intensity": null, "raman_active": true, "kinetic_energy": "S 71%, Ca 29%"}, {"frequency_cm-1": 222, "symmetry": "Bu (⊥ b)", "relative_intensity": 83, "raman_active": false, "kinetic_energy": "S 59%, Ca 41%", "motion": "stretches Ca–S"}, {"frequency_cm-1": 225, "symmetry": "Bu (⊥ b)", "relative_intensity": 77, "raman_active": false, "kinetic_energy": "Ca 52%, S 48%", "motion": "stretches Ca–S"}, {"frequency_cm-1": 232, "symmetry": "Au (∥ b)", "relative_intensity": 47, "raman_active": false, "kinetic_energy": "S 79%, Ca 21%", "motion": "stretches Ca–S"}, {"frequency_cm-1": 235, "symmetry": "Bg", "relative_intensity": null, "raman_active": true, "kinetic_energy": "S 60%, Ca 40%", "motion": "stretches Ca–S"}, {"frequency_cm-1": 239, "symmetry": "Bg", "relative_intensity": null, "raman_active": true, "kinetic_energy": "S 67%, Ca 33%", "motion": "stretches Ca–S"}, {"frequency_cm-1": 243, "symmetry": "Ag", "relative_intensity": null, "raman_active": true, "kinetic_energy": "S 86%", "motion": "stretches Ca–S"}, {"frequency_cm-1": 245, "symmetry": "Au (∥ b)", "relative_intensity": 0, "raman_active": false, "kinetic_energy": "S 89%", "motion": "stretches Ca–S"}, {"frequency_cm-1": 246, "symmetry": "Ag", "relative_intensity": null, "raman_active": true, "kinetic_energy": "S 81%, Ca 19%", "motion": "stretches Ca–S"}, {"frequency_cm-1": 258, "symmetry": "Bu (⊥ b)", "relative_intensity": 4, "raman_active": false, "kinetic_energy": "Ca 93%"}, {"frequency_cm-1": 261, "symmetry": "Ag", "relative_intensity": null, "raman_active": true, "kinetic_energy": "S 99%"}]}, "structure": {"cell": {"a": 7.02, "b": 12.158, "c": 7.015, "beta": 109.49}, "sites": [["Ca", "2a", 0, 0, 0], ["Ca", "4g", 0, 0.3351, 0], ["Ca", "4h", 0, 0.1672, 0.5], ["Sn", "2d", 0, 0.5, 0.5], ["S", "4i", 0.2454, 0, 0.7534], ["S", "8j", 0.2462, 0.1694, 0.247]], "relaxed_in": "r²SCAN", "starting_structure": "a calculated one from the Alexandria database"}, "ground_state": {"method": "r²SCAN", "program": "dft", "energy_above_hull_meV_per_atom": 33, "magnetic_order": "none"}, "notes_on_the_results": {"notes": ["The second strongest line, at 215 cm⁻¹, is 99% as strong as the strongest, so a small error could make them change places.", "The Born charges, as means over directions and each element's atoms, are 2.36 for Ca, 3.69 for Sn and −2.58 for S. A line's dipole needn't follow from the mean Born charges, since their principal values run from −3.27 to −2.24 for S."]}, "run_times": {"this_property": ["r²SCAN DFPT Γ-point phonons, permittivity and Born charges with their ground state (12 atoms, 4×4×4 k-mesh, further k-points of its own for the field's response): 26 s on 16 vCPUs (AMD EPYC)."]}}